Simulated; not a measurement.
{"formula": "RbCeMgTe3", "space_group": "Cmcm", "property": "refractive index and optical absorption", "method": {"name": "r²SCAN+rVV10 by independent particles, moved to HSE06's gap, without excitons, local fields, phonons or spin–orbit coupling", "program": "dft", "known_error": "We have no test on magnets, and in our tests on 54 other crystals with direct gaps over 1.2 eV, it missed the refractive index measured below the gap by 3% on average."}, "notes": ["Spin–orbit coupling, which is left out, splits a partly filled f shell, and may change the gap and this spectrum markedly.", "The onsets share the error of HSE06's gap. We have no test on such magnets, and in our tests on 44 magnetic insulators of 3d metals HSE06 missed the measured gap by 0.7 eV on average.", "The remaining notes are on the crystal's structure and ground state.", "r²SCAN leaves the 4f electron of trivalent Ce at the Fermi level, which can make an insulator a metal. A partly filled 4f shell has several states in r²SCAN, and a calculation can end in one that is up to 0.1 eV per atom above the lowest.", "r²SCAN+rVV10 can choose the wrong magnetic order, or give one to a crystal that really has none."], "caution": "Some of these results are doubtful; see the notes after them.", "structure": {"cell": {"a": 4.629, "b": 15.857, "c": 12.187}, "sites": [["Rb", "4c", 0, 0.253, 0.25], ["Ce", "4a", 0, 0, 0], ["Mg", "4c", 0, 0.5367, 0.25], ["Te", "4c", 0, 0.9328, 0.25], ["Te", "8f", 0, 0.3683, 0.5603]], "relaxed_in": "r²SCAN+rVV10", "starting_structure": "a calculated one from the Open Quantum Materials Database"}, "values": {"refractive_index_at_long_wavelengths": 2.22, "electronic_permittivity": 4.92, "refractive_index_at_589_nm": 2.33, "refractive_index_at_589_nm_by_polarisation": {"along a": 2.38, "along b": 2.25, "along c": 2.34}, "birefringence_at_long_wavelengths": 0.104, "birefringence_at_589_nm": 0.132, "abbe_number": null, "onset_of_direct_absorption_at_1_per_μm_eV": 3.31, "onset_above_band_gap_eV": 0.78, "onset_of_direct_absorption_at_10_per_μm_eV": 4.07, "direct_absorption_at_589_nm_per_μm": 0, "efficiency_of_an_ideal_solar_cell_0.5_μm_thick_by_direct_absorption_percent": 1.8}, "ground_state": {"method": "r²SCAN+rVV10", "program": "dft", "energy_above_hull_meV_per_atom": 11, "magnetic_order": "antiferromagnetic"}, "notes_on_the_results": {"notes": ["Every transition is moved up by 1.58 eV, which makes the least direct gap 2.65 eV, as in HSE06. The band gap in HSE06 is 2.53 eV, and without phonons nothing is absorbed between the two.", "The transition across r²SCAN+rVV10's least direct gap is forbidden or nearly so: its Kane energy 2|p|²/m is under 0.01 eV. The first transition at that point whose mean Kane energy is 1 eV or more lies 2.24 eV higher.", "Direct absorption that is under 1 per μm, but can still matter in a thick piece, begins at the least direct gap of 2.65 eV.", "Some polarisation reaches 1 per μm at 3.30 eV, and at 3.47 eV all of them do, a spread of 0.17 eV. By axis, it is first reached at 3.30 eV along a, 3.47 eV along b and 3.31 eV along c. In between, the strongest absorption falls back to 1.4 per μm, at 3.44 eV.", "Up to 10 eV, the mean ε₂, smoothed by 0.1 eV, has peaks of 7.2 at 5.3 eV and 9.3 at 6.8 eV.", "The mean index rises by 0.0892 from 656 to 486 nm, for an Abbe number of 14.9, which doesn't count, since the crystal absorbs at or near those wavelengths.", "Sunlight (AM1.5G) offers 5.8 mA/cm² above the band gap of 2.53 eV, of which a film 500 nm thick on a mirror, with no reflection at its front, absorbs 0.9 by direct transitions. With only the radiative loss of a perfect absorber with that gap, a film's efficiency would be 1.8%. That is as uncertain as the absorption near the edge.", "The shift exceeds the gap that it corrects, so the strength of the absorption near the edge is uncertain. Where that absorption is strong, the index is uncertain too, even at long wavelengths. In a magnet one shift for all transitions is crude, and those within an ion's own shell, which colour many such crystals, are missing. If p, d or f levels of Te form a band edge, spin–orbit coupling mixes them, which can brighten a weak or forbidden transition, though not one that parity forbids, and can shrink the spread between polarisations. r²SCAN+rVV10 misplaces the f levels of Ce, so the transitions from or to them are unreliable.", "The remaining notes are on the crystal's structure and ground state.", "Beside the open 4f shell of trivalent Ce, the gap in r²SCAN+rVV10 usually opens at the 4f levels, and one of this size was typically a third of HSE06's in our tests."]}, "run_times": {"this_property": ["HSE06 single point with band energies (24 atoms, 8 k-points, bands at 4 k-points, spin-polarised): 25 min on 32 vCPUs (Intel Xeon).", "r²SCAN+rVV10 single point with independent-particle optics, 2 runs (24 atoms, 48 k-points, spin-polarised): 2.6 min (1 k-point for the optics, 89 empty bands) and 78 min (198 empty bands, k·p interpolation between the k-points) on 16 vCPUs (Intel Xeon).", "Together these used 35 vCPU-hours."]}}